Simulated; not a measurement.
{"property": "capture of carriers at a defect's level", "host": "anatase TiO₂", "formula": "TiO2", "space_group": "I4_1/amd", "defect": "Mg on a site of Ti", "symbol": "Mg_Ti", "level": "(+2/+1)", "series": ["Capture at the levels of Mg_Ti in anatase TiO₂", "Capture at the (+2/+1) level of Mg_Ti in anatase TiO₂, alone and with a neighbouring defect", "Capture at the (+2/+1) level of defects on a site of Ti in anatase TiO₂", "Capture at the (+2/+1) level of Mg on a cation's site, in several hosts"], "method": "Every value is calculated by DFT, and not measured, in our plane-wave PAW DFT code. Each is under its method's name: the screened hybrid HSE06; DD-r²SCAN, which is r²SCAN with a share of 1/ε∞ = 0.166 of unscreened exact exchange; the middle-range hybrid HISS; or plain r²SCAN, whose gap is too narrow. The cell has 162 sites, on r²SCAN's lattice, with one mean-value k-point and smooth cutoffs centred on 510 eV (HSE06 and HISS) and 540 eV (DD-r²SCAN and r²SCAN). Each charge's start came from a search of many sites, shapes and spins in r²SCAN and HSE06, on an earlier build. HSE06 relaxed those starts. To find two states that a downhill path joins, one charge's structure is then given the other charge and relaxed. Each method relaxed both states at those spins, and followed each along the line through the minima, with closed shells kept unpolarised. Lower electronic states were searched for at both minima's structures, and not at the other points. The points take a looser SCF tolerance than the default, which moved a test's energy by under 0.2 meV. Where the carrier leaves its orbital on the defect, the difference of the two curves is extended as a straight line. Levels have Kumagai and Oba's correction (Phys. Rev. B 89, 195205), and count from that method's own band edges. The ions beyond the cell are added, as a second vibration that a point charge displaces, to the relaxation energies, Huang–Rhys factors, light, barriers and cross-sections. Cross-sections follow Alkauskas, Yan and Van de Walle (Phys. Rev. B 90, 075202), on each method's anharmonic curves. All take HSE06's electron–phonon coupling with the bands within 26 meV of the edge, uncorrected for the cell's charge, and a point charge's Sommerfeld factor at HSE06's harmonic mean mass. That analysis is by our own code. There is no spin–orbit coupling, dispersion term, vibrational entropy or narrowing of the gap by vibrations.", "lab_check": {"result": "This kind missed most of the marks that were set before it was compared with measurements. Only its levels passed. The figures are HSE06's, mostly for Si, Ge and GaN, and no gate oxide or silicon nitride was checked.", "levels": "Passed in HSE06 and DD-r²SCAN, and missed in the other two. 55 of 57 were found, and missed by 0.13 eV on average (10% of the gap), and by up to 0.67. DD-r²SCAN's missed by 0.13, HISS's by 0.18 and r²SCAN's by 0.28. Differences within a host missed by 0.14 eV, which is 90% of their mean size, though those over 0.2 eV had the right sign in 93% of pairs. The only three in oxides (Ga₂O₃ and ZnO) were all about 0.4 eV too shallow (34 to 71% of their depth). HSE06's gaps of GaN and AlN are 8% too narrow, and the other hybrids' 5 to 16% too wide. Oxides' gaps may be further off.", "relaxation_energies": "Missed. 20 were too large by 0.17 eV on average (53% of the measured mean), as an offset and not a factor, and the other hybrids' were larger still. In GaN about 0.07 eV of that comes from how the measured ones are defined. Changes within a host were good to 28%, and those over 0.1 eV had the right sign in 96% of pairs. Ten phonon energies were 37% too low, largely as they leave out the ions beyond the cell.", "light": "Missed. All 16 energies were too low, by 0.45 eV on average (17%; DD-r²SCAN's missed by 12% and HISS's by 11%) and by up to 1.3 in ZnO, though changes over 0.2 eV within a host all had the right sign. Ten widths in GaN were within 11% on average, but their order was unreliable.", "cross_sections": "Missed badly. 30 of 44 got a value. The 16 that release under three times their relaxation energy were off by a median factor of 10, and by up to 10⁵. The other 14 were off by a median factor of about 6,000, and by up to 10¹⁰ or more, nearly all too low, as were all 7 at attractive centres.", "barriers": "Missed. The cross-sections' own had a value for only 11, which missed by 0.02 eV on average, or as much as their size. Of the 16 classical barriers on the curves, 8 were under 0.1 eV, and the rest were 0.12 to 2.3 eV. So a high barrier or a small cross-section here doesn't show that the real capture is slow."}, "known_error": "A random sample, of 69 levels of 25 defects, was repeated in HSE06 in a cell about twice as large, at one k-point. In gaps over 2 eV the levels moved by 0.3% of the gap on average, the relaxation energies by 1.5% of their mean and the barriers by 5% of theirs. In narrower gaps those were 1.3%, 7% and 27%, the last mostly in a few cases. Cross-sections typically moved under twofold, but at worst by over 10⁵ (in Ge). By the later, fuller set of those repeats, about one in nine distances between the minima, and one in seven Huang–Rhys factors, moved by 10% or more. Searching 26 crossings in all coordinates changed their barriers by about 20% of their mean, and lowered 5 by over 0.1 eV. In a small cell, VASP's HSE06 repeated 172 sums of the two relaxation energies to 0.3% of their mean in the wider gaps, and to 0.5% in the narrower. In one more it ended in another electronic state, and was 55% higher. A barrier that rests on an extended curve is rough. Searching 61 defects again, with three times the random moves, found a lower state at 7 of their 183 stable charges (4%).", "definitions": "Q is the mass-weighted distance along the straight line from the higher charge's minimum (x = 0) to the lower's (x = 1). A charge's relaxation energy is its energy at the other's structure above its own minimum. Its phonon energy is from the cell's curvature along Q about that minimum, and its Huang–Rhys factor counts the phonons in its relaxation. A barrier on the curves is the least classical energy at which the two states meet, with the carrier at its band's edge. Tunnelling or a crossing off the line can make a real activation energy far lower, and a repulsive centre's field adds to it. Marcus's is (released − λ)²/4λ, for the mean relaxation energy λ, where the two are within twofold. A capture is inverted if it releases more than the final charge's relaxation energy. Light's energies are vertical ones, between the level and that band's edge. They're given where they lie in the gap and both charges keep the carrier on the defect, and don't show that it glows. A width is at half height, for a Gaussian. It takes one vibration along the line for all those in the cell, and so is narrower than they would give wherever soft and stiff ones both take part. A cross-section is for direct capture by many phonons alone, into one final structure, and is the coefficient over √(3kT/m), with the density-of-states mass. It leaves out capture through excited or hydrogen-like states, other vibrations, Auger capture and light, so a real one can be far larger. The carrier is taken to be in its band, though many oxides trap holes by themselves. A host's atom between the sites, with an empty site beside it, has sometimes just swung aside by about 1 Å, with its bonds whole. A small v is a vacancy.", "notes_with_values_in_HSE06_unless_they_name_another_method": ["In this host HSE06 traps a hole with no defect, about 0.51 eV from its band's edge. So a defect binds one only by as much as its level is deeper than that.", "Some of these results are doubtful; see the notes after them."], "band_gap_eV": {"HSE06": 3.68, "DD-r²SCAN": 3.97, "HISS": 4.47, "r²SCAN": 2.52}, "level_above_valence_band_eV": {"HSE06": 0.59, "DD-r²SCAN": 0.79, "HISS": 1.13, "r²SCAN": -0.05}, "distance_between_the_minima_u½Å": {"HSE06": 2.25, "DD-r²SCAN": 2.27, "HISS": 2.38, "r²SCAN": 1.88}, "longest_move_of_an_atom_Å": {"HSE06": 0.17, "DD-r²SCAN": 0.17, "HISS": 0.18, "r²SCAN": 0.13}, "part_of_each_relaxation_energy_from_ions_beyond_the_cell_eV": 0.24, "states": [{"charge": 2, "net_spin_μB": 2, "structure_in_HSE06": "One Mg lies on a 6-fold site of Ti, with 6 O at 1.95 to 2.52 Å. Of the host's other atoms, these have drawn together: O–O from 2.46 to 1.47 Å. Of the host's other atoms, these have drawn apart: O–Ti from 1.93 to 2.70 Å.", "relaxation_is_a_rough_one_from_an_extended_curve_in": "DD-r²SCAN, HISS and r²SCAN", "relaxation_energy_eV": {"HSE06": 0.83, "DD-r²SCAN": 1.25, "HISS": 1.5, "r²SCAN": 0.81}, "phonon_energy_meV": {"HSE06": 40, "DD-r²SCAN": 41, "HISS": 43, "r²SCAN": 32}, "Huang_Rhys_factor": {"HSE06": 17.0, "DD-r²SCAN": 27.0, "HISS": 31.0, "r²SCAN": 20.0}}, {"charge": 1, "net_spin_μB": 1, "structure_in_HSE06": "One Mg lies on a 6-fold site of Ti, with 6 O at 1.95 to 2.53 Å. Of the host's other atoms, these have drawn together: O–O from 2.46 to 1.47 Å. Of the host's other atoms, these have drawn apart: O–Ti from 1.93 to 2.70 Å.", "relaxation_energy_eV": {"HSE06": 1.43, "DD-r²SCAN": 1.46, "HISS": 1.65, "r²SCAN": 1.04}, "phonon_energy_meV": {"HSE06": 47, "DD-r²SCAN": 47, "HISS": 49, "r²SCAN": 45}, "Huang_Rhys_factor": {"HSE06": 28.0, "DD-r²SCAN": 28.0, "HISS": 31.0, "r²SCAN": 20.0}}], "electron_capture": {"reaction": "Mg_Ti(+2) + e⁻ → Mg_Ti(+1)", "centre": "attractive", "energy_released_eV": {"HSE06": 3.08, "DD-r²SCAN": 3.18, "HISS": 3.34, "r²SCAN": 2.57}, "barrier_rests_on_an_extended_curve_in": "HSE06, DD-r²SCAN and r²SCAN", "Marcus's_barrier_eV": {"HSE06": 0.84, "DD-r²SCAN": 0.61, "HISS": 0.49, "r²SCAN": 0.73}, "emitted_light_eV": {"HSE06": 1.65, "DD-r²SCAN": 1.72, "HISS": 1.69, "r²SCAN": 1.53}, "its_width_at_0_K_eV": {"HSE06": 0.65, "DD-r²SCAN": 0.65, "HISS": 0.68, "r²SCAN": 0.61}, "doubts_on_the_cross_section": "The coupling along the line is very weak, as it is where symmetry forbids it, so other vibrations, or a band just past the edge, may carry the capture. An attractive centre often captures much faster through its hydrogen-like states.", "direct_multiphonon_cross_section_at_300_K_cm²": {"HSE06": 9.8e-22, "DD-r²SCAN": 3.3e-22, "HISS": 8.5e-22, "r²SCAN": 1e-21}, "its_range_among_the_hybrids_in_decades": 0.5, "in_HSE06": {"coupling_eV_per_u½Å": 0.0022, "coupling_taken_at": "Mg_Ti(+2)", "Sommerfeld_factor_at_300_K": 5.4, "coefficient_at_300_K_cm³_per_s": 1.2e-14, "cross_section_cm²": {"150 K": 2.5e-22, "450 K": 4.7e-21}, "its_activation_energy_near_300_K_eV": 0.09}}, "hole_capture": {"reaction": "Mg_Ti(+1) + h⁺ → Mg_Ti(+2)", "centre": "repulsive", "energy_released_eV": {"HSE06": 0.59, "DD-r²SCAN": 0.79, "HISS": 1.13, "r²SCAN": -0.05}, "barrier_rests_on_an_extended_curve_in": "HSE06, DD-r²SCAN, HISS and r²SCAN", "barrier_on_the_curves_eV": {"HSE06": 0.09, "DD-r²SCAN": 0.05, "HISS": 0.03}, "Marcus's_barrier_eV": {"HSE06": 0.06, "DD-r²SCAN": 0.06, "HISS": 0.03, "r²SCAN": 0.26}, "absorbed_light_that_frees_the_carrier_eV": {"HSE06": 2.03, "DD-r²SCAN": 2.25, "HISS": 2.78, "r²SCAN": 0.99}, "direct_multiphonon_cross_section_at_300_K_cm²": {"HSE06": 1.6e-16, "DD-r²SCAN": 6.2e-16, "HISS": 1.3e-15, "r²SCAN": 2.4e-19}, "its_range_among_the_hybrids_in_decades": 0.9, "in_HSE06": {"coupling_eV_per_u½Å": 0.041, "coupling_taken_at": "Mg_Ti(+2)", "Sommerfeld_factor_at_300_K": 0.14, "coefficient_at_300_K_cm³_per_s": 1.5e-09, "cross_section_cm²": {"150 K": 5.5e-17, "450 K": 2.9e-16}, "its_activation_energy_near_300_K_eV": 0.04}}, "agreement_between_methods": {"the_level_lies": {"in the gap's lower half": "HSE06, DD-r²SCAN and HISS", "outside the gap": "r²SCAN"}, "the_lower_barrier_on_the_curves_is": {"the hole's": "HSE06, DD-r²SCAN, HISS and r²SCAN"}, "the_electron's_capture_is": {"inverted": "HSE06, DD-r²SCAN, HISS and r²SCAN"}, "the_hole's_capture_is": {"not inverted": "HSE06, DD-r²SCAN, HISS and r²SCAN"}, "range_of_λ_among_the_hybrids_as_percent_of_its_mean": 33}, "atoms_in_HSE06": {"orbital_that_takes_the_carrier": "By Löwdin's projections at x = 0.5 and one k-point, which can make like atoms differ, it has 62% on O8 (mostly p), 7% on O12 (mostly p) and 6% on O10 (mostly p), and 18% on the half of the atoms that is furthest from the defect.", "bonds_and_near_distances_that_change_most_Å_from_+2_to_+1": ["O8–Ti1 2.234 → 2.009", "O8–Ti2 2.051 → 1.913", "O8–Ti3 2.051 → 1.915", "O11–Ti3 1.834 → 1.949", "O9–Ti2 1.827 → 1.939", "Ti1–O3 1.829 → 1.911"], "columns": "atom | place at x = 0, in Å from the defect's middle | move to x = 1, in Å | moments at x = 0 and 1, in μB | Bader charges likewise", "nearest_atoms": ["Mg1 | 0.00 0.00 0.00 | 0.01 0.00 0.00 | 0.01 0.01 | 1.77 1.77", "O1 | 0.02 1.89 -0.48 | 0.00 0.00 0.00 | 0.00 0.00 | -1.24 -1.25", "O2 | -1.94 -0.20 0.49 | -0.01 0.00 -0.01 | 0.01 0.01 | -1.25 -1.25", "O3 | 1.96 -0.20 0.49 | 0.00 0.00 -0.01 | 0.01 0.01 | -1.24 -1.25", "O4 | 0.00 -0.08 -2.03 | 0.01 0.00 0.00 | 0.00 0.00 | -1.25 -1.25", "O5 | 0.02 -0.12 2.21 | -0.01 0.00 -0.05 | 0.84 0.83 | -0.80 -0.80", "O6 | 0.01 -2.42 -0.70 | 0.01 0.00 -0.01 | 0.00 0.00 | -0.69 -0.69", "Ti1 | 2.07 -0.15 2.31 | -0.01 0.01 0.08 | 0.00 0.00 | 2.42 2.43", "O7 | 0.04 -3.50 -1.70 | -0.04 0.00 0.00 | 0.00 0.00 | -0.68 -0.68", "O8 | 1.96 -0.15 4.54 | 0.02 0.00 -0.15 | 0.81 0.00 | -0.78 -1.22", "Ti2 | 1.89 1.89 4.81 | 0.00 -0.16 -0.03 | -0.01 0.00 | 2.44 2.45", "Ti3 | 1.92 -2.18 4.83 | -0.01 0.16 -0.04 | -0.01 0.00 | 2.44 2.45", "O9 | 1.91 3.66 4.36 | 0.00 -0.04 -0.01 | 0.00 0.00 | -1.21 -1.22", "O10 | 3.77 -1.98 5.18 | 0.02 -0.07 0.02 | 0.05 0.00 | -1.21 -1.22", "O11 | 1.92 -3.96 4.38 | 0.00 0.04 -0.01 | 0.00 0.00 | -1.21 -1.22", "O12 | 3.76 1.68 5.17 | 0.03 0.08 0.02 | 0.05 0.00 | -1.21 -1.22"]}, "curves_in_HSE06": {"columns": "x | Q in u½Å | the cell's energy in eV above its own minimum, of Mg_Ti(+2) | of Mg_Ti(+1). Brackets mark a point that the curve leaves out, as one charge's electrons are changing their state there or before it, and a dash one that wasn't obtained.", "points": ["-1.56 | -3.52 | 2.609 | –", "-1.16 | -2.61 | 1.406 | –", "-0.77 | -1.73 | 0.606 | –", "-0.38 | -0.87 | 0.150 | (1.778)", "0.00 | 0.00 | 0.000 | 1.191", "0.25 | 0.56 | 0.061 | 0.688", "0.50 | 1.13 | 0.232 | 0.315", "0.75 | 1.69 | (0.480) | 0.081", "1.00 | 2.25 | (0.588) | 0.000", "1.33 | 3.00 | (0.716) | 0.154", "1.65 | 3.72 | (1.155) | 0.618", "1.96 | 4.42 | (1.933) | 1.420", "2.27 | 5.12 | (3.112) | 2.625"]}, "host_crystal": {"primitive_cell_Å": ["-3.7775 0.0000 0.0000", "0.0000 -3.7775 0.0000", "1.8888 1.8888 4.7904"], "supercell_matrix": [[2, -1, 2], [1, -2, -2], [4, 1, 1]], "nearest_image_Å": 12.8, "means_over_directions_in_r²SCAN": {"optical_permittivity": 6.02, "static_permittivity": 47.8, "mean_longitudinal_optical_phonon_meV": 100}, "masses_of_one_band_and_valley_in_HSE06": {"electron": {"density_of_states": 0.86, "harmonic_mean": 0.61}, "hole": {"density_of_states": 1.5, "harmonic_mean": 1.4}}}, "notes_on_the_results": {"notes_with_values_in_HSE06_unless_they_name_another_method": ["The search for starts, in HSE06 or r²SCAN, met a state well under its own lowest Mg_Ti(+2), at this charge or another, in which the host had rearranged further or another defect had formed. That state wasn't taken as a start.", "The search for starts, in HSE06 or r²SCAN, met a state well under its own lowest Mg_Ti(+1), at this charge or another, in which the host had rearranged further or another defect had formed. That state wasn't taken as a start.", "In HSE06 the carrier changes its orbital on the defect between the minima. The curves keep to one orbital, so barriers beyond that change are less sure.", "In r²SCAN the level lies outside the gap, so one of the two charges would give up its carrier to a band.", "With no defect, this host traps two holes in HSE06 as an O–O bond, and this level is little deeper than that, if at all. "]}, "run_times": ["HSE06 relaxation and search for lower electronic states in our DFT code, 3 runs (162 atoms): 33 to 37 s each on one H100.", "HSE06 in our DFT code: both charges' relaxations, the points of both curves, and the searches for lower electronic states (162 atoms): 268 s on one H100.", "HSE06 relaxation of the perfect supercell, and band edges in the primitive cell, in our DFT code (162 atoms): 15 s on one H100.", "HSE06 electron–phonon couplings with the band edges in our DFT code (162 atoms): 130 s on one H100.", "DD-r²SCAN in our DFT code: both charges' relaxations, the points of both curves, and the searches for lower electronic states (162 atoms): 363 s on one H100.", "DD-r²SCAN relaxation of the perfect supercell, and band edges in the primitive cell, in our DFT code (162 atoms): 18 s on one H100.", "HISS in our DFT code: both charges' relaxations, the points of both curves, and the searches for lower electronic states (162 atoms): 324 s on one H100.", "HISS relaxation of the perfect supercell, and band edges in the primitive cell, in our DFT code (162 atoms): 43 s on one H100.", "r²SCAN in our DFT code: both charges' relaxations, the points of both curves, and the searches for lower electronic states (162 atoms): 1,599 s on 32 vCPUs (Intel Xeon).", "r²SCAN relaxation of the perfect supercell, and band edges in the primitive cell, in our DFT code (162 atoms): 27 s on 32 vCPUs (AMD EPYC 9755)."]}